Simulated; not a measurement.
{"series": "Core levels after adsorption of the compounds MCl5 on bare Mo(110)", "what_changes": "the central atom M", "about": "These values are gathered from the members' own records, and the series may have further members that aren't given here. A pair of members is compared in the methods that have both. The methods disagree on it if two put it in opposite orders, each by more than any stated margin, and it's otherwise too close to tell if one is within that margin. Signs are counted likewise. A percentage is null where the mean size is within the margin. Agreement between methods doesn't show that they're right.", "quantities": [{"quantity": "Cl 2p3/2 binding energy from the Fermi level, in eV", "methods_and_checks": ["Plane-wave PAW DFT in VASP 6.6.1, as the difference of total energies with and without a core hole, corrected on a surface for the hole's periodic images. Each functional takes the same structure, which r²SCAN+rVV10 in our DFT code relaxed, mostly from a learned potential's proposal. Each element's binding energies are tied to one measured line, so the functionals' agreement on their size shows little, and it's their changes between members that test them. The runs have a frozen core, and on our test molecules r²SCAN's 2p shifts of Al, Si, P and S were on average 6 to 7% larger than all-electron PySCF's, by up to 0.6 eV, and some metals' were off by as large a share or more. A small shift whose initial- and final-state parts nearly cancel can be off by a larger one. A member with unlike atoms of an element gives the sort that its note names. Unless the quantity names an element, that atom can be of another element from one member to the next, as the one that binds comes first. Outside metals each face has its own zero, its vacuum level, so a change of binding energy between faces includes that of their potentials, and spectra wouldn't show it as it stands. Members can differ in their site and coverage, and their own records have the known errors."], "members": [{"member": "MoCl5", "note": "2p3/2 of Cl in MoCl5, bonded to Mo, and to 3 Mo of the surface; its own record has a doubt; its sort is unchecked against measurements", "r²SCAN": 199.44, "RPBE": 199.48, "PBEsol": 199.54}, {"member": "TaCl5", "note": "2p3/2 of Cl in TaCl5, bonded to Ta, and to 2 Mo of the surface; its sort is unchecked against measurements", "r²SCAN": 199.16, "RPBE": 199.19, "PBEsol": 199.23}, {"member": "WCl5", "note": "2p3/2 of Cl in WCl5, bonded to W, and to 3 Mo of the surface; its sort is unchecked against measurements", "r²SCAN": 199.48, "RPBE": 199.53, "PBEsol": 199.58}], "agreement": {"margin": 0.1, "all methods": {"on_each_member's_sign": {"agree": 3, "disagree": 0}, "on_each_pair's_order": {"agree": 2, "disagree": 0, "too_close_to_tell": 1}}, "RPBE against r²SCAN": {"on_each_member's_sign": {"agree": 3, "disagree": 0}, "on_each_pair's_order": {"agree": 2, "disagree": 0, "too_close_to_tell": 1}, "mean_difference": 0.04, "mean_absolute_difference_as_percent_of_the_mean_size": 0.0, "mean_absolute_difference_in_changes_between_members_as_percent_of_their_mean_size": 6.3}, "PBEsol against r²SCAN": {"on_each_member's_sign": {"agree": 3, "disagree": 0}, "on_each_pair's_order": {"agree": 2, "disagree": 0, "too_close_to_tell": 1}, "mean_difference": 0.09, "mean_absolute_difference_as_percent_of_the_mean_size": 0.0, "mean_absolute_difference_in_changes_between_members_as_percent_of_their_mean_size": 9.4}}}, {"quantity": "shift from the substrate's own line, of a surface atom that the species has changed, in eV", "methods_and_checks": ["Plane-wave PAW DFT in VASP 6.6.1, as the difference of total energies with and without a core hole, corrected on a surface for the hole's periodic images. Each functional takes the same structure, which r²SCAN+rVV10 in our DFT code relaxed, mostly from a learned potential's proposal. Each element's binding energies are tied to one measured line, so the functionals' agreement on their size shows little, and it's their changes between members that test them. The runs have a frozen core, and on our test molecules r²SCAN's 2p shifts of Al, Si, P and S were on average 6 to 7% larger than all-electron PySCF's, by up to 0.6 eV, and some metals' were off by as large a share or more. A small shift whose initial- and final-state parts nearly cancel can be off by a larger one. A member with unlike atoms of an element gives the sort that its note names. Unless the quantity names an element, that atom can be of another element from one member to the next, as the one that binds comes first. Outside metals each face has its own zero, its vacuum level, so a change of binding energy between faces includes that of their potentials, and spectra wouldn't show it as it stands. Members can differ in their site and coverage, and their own records have the known errors."], "members": [{"member": "MoCl5", "note": "3d5/2 of surface Mo bonded to 10 Mo, and to Cl of the species; its own record has a doubt; its sort is unchecked against measurements", "r²SCAN": -0.18, "RPBE": -0.19, "PBEsol": -0.18}, {"member": "TaCl5", "note": "3d5/2 of surface Mo bonded to 10 Mo, and to Cl of the species; its sort is unchecked against measurements", "r²SCAN": -0.15, "RPBE": -0.16, "PBEsol": -0.15}, {"member": "WCl5", "note": "3d5/2 of surface Mo bonded to 10 Mo, and to Cl of the species; its sort is unchecked against measurements", "r²SCAN": -0.18, "RPBE": -0.2, "PBEsol": -0.19}], "agreement": {"margin": 0.1, "all methods": {"on_each_member's_sign": {"agree": 3, "disagree": 0}, "on_each_pair's_order": {"agree": 0, "disagree": 0, "too_close_to_tell": 3}}, "RPBE against r²SCAN": {"on_each_member's_sign": {"agree": 3, "disagree": 0}, "on_each_pair's_order": {"agree": 0, "disagree": 0, "too_close_to_tell": 3}, "mean_difference": -0.0133, "mean_absolute_difference_as_percent_of_the_mean_size": 7.8, "mean_absolute_difference_in_changes_between_members_as_percent_of_their_mean_size": null}, "PBEsol against r²SCAN": {"on_each_member's_sign": {"agree": 3, "disagree": 0}, "on_each_pair's_order": {"agree": 0, "disagree": 0, "too_close_to_tell": 3}, "mean_difference": -0.00333, "mean_absolute_difference_as_percent_of_the_mean_size": 2.0, "mean_absolute_difference_in_changes_between_members_as_percent_of_their_mean_size": null}}}]}